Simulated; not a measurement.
{"formula": "Na3MoO3F3", "space_group": "R3", "property": "phonon spectrum", "method": {"name": "harmonic phonons by finite displacements in r²SCAN", "program": "The DFT code for the forces and phonopy 4.13 for the dynamical matrices, with our own scripts for the force constants, their interpolation and the sums", "known_error": "In our tests of r²SCAN on insulators without moments, the highest optical frequency at Γ, without any longitudinal shift, was typically 1.3% from the measured one (91 crystals) and the entropy at 298 K 1.2% (62), with nine in ten within about 6 and 4%, but one soft polar mode was 30% too low. Those tests had phonopy's usual interpolation, and not this one, which hasn't been tested against measurement. It's least sure for the softest sound waves, which it can make too stiff or too soft, and so for the displacements, above all in layers, chains or molecules."}, "notes": ["The force constants are from frozen waves at 4 distinct wavevectors, on a superlattice that is at least 11 Å across.", "The LO–TO splitting is from Born charges and ε∞ found by perturbation theory with r²SCAN.", "The optical frequencies at Γ are without the shift of the longitudinal modes.", "The sums over the modes are given whether or not the crystal survives to each temperature, and leave out anharmonicity and thermal expansion.", "An instability between the calculated wavevectors could be missed, as could a weak one to a uniform strain.", "The Debye temperature is that of a Debye spectrum with the same mean frequency, and can lie far from the usual one, which rests on the sound waves.", "Wavevectors q are in the reciprocal axes of the conventional cell.", "The remaining notes are on the crystal's structure and ground state.", "In a wide-gap oxide of Ti, V, Nb, Ta, Mo or W, the gap in r²SCAN is typically 0 to 15% below the measured edge of absorption, by our tests."], "structure": {"cell": {"a": 5.591, "c": 14.544}, "sites": [["Na", "3a", 0, 0, 0], ["Na", "3a", 0, 0, 0.2187], ["Na", "3a", 0, 0, 0.502], ["Mo", "3a", 0, 0, 0.7279], ["O", "9b", 0.029, 0.4064, 0.4448], ["F", "9b", 0.0796, 0.6916, 0.291]], "relaxed_in": "r²SCAN", "starting_structure": "a measured one from the Crystallography Open Database"}, "values": {"has_imaginary_modes": false, "highest_frequency_cm-1": 937, "optical_frequencies_at_gamma_cm-1": [130, 135, 135, 185, 190, 197, 197, 210, 210, 227, 227, 234, 239, 239, 247, 301, 301, 332, 374, 374, 383, 396, 396, 442, 835, 835, 919], "highest_longitudinal_frequency_at_gamma_cm-1": 937, "frequencies_at_zone_boundary_cm-1": {"q = (1/2, 0, 1/2)": [66, 79, 92, 102, 124, 142, 155, 168, 184, 195, 210, 213, 233, 236, 237, 245, 254, 273, 305, 330, 339, 371, 376, 380, 396, 406, 452, 846, 898, 923], "q = (0, 0, 3/2)": [76, 76, 97, 112, 112, 139, 163, 185, 185, 214, 214, 217, 228, 230, 230, 246, 255, 255, 305, 305, 343, 367, 367, 395, 395, 399, 515, 835, 835, 937], "q = (0, 1/2, 1)": [77, 83, 103, 109, 127, 133, 151, 170, 175, 187, 193, 205, 228, 236, 242, 257, 264, 276, 305, 336, 341, 363, 374, 384, 396, 404, 465, 851, 887, 922]}, "dispersion_cm-1": {"(ζ, 0, 0)": {"ζ = 0": [0, 0, 0, 130, 135, 141, 185, 190, 197, 197, 210, 211, 227, 234, 236, 239, 247, 258, 301, 332, 341, 374, 383, 394, 396, 397, 442, 835, 914, 919], "ζ = 3/4*": [65, 71, 94, 108, 128, 143, 152, 181, 185, 193, 207, 216, 222, 233, 239, 249, 261, 272, 304, 317, 341, 365, 373, 388, 393, 401, 486, 841, 869, 930], "ζ = 3/2": [77, 83, 103, 109, 127, 133, 151, 170, 175, 187, 193, 205, 228, 236, 242, 257, 264, 276, 305, 336, 341, 363, 374, 384, 396, 404, 465, 851, 887, 922]}, "(ζ, ζ, 0)": {"ζ = 0": [0, 0, 0, 130, 135, 141, 185, 190, 197, 197, 210, 211, 227, 234, 236, 239, 247, 258, 301, 332, 341, 374, 383, 394, 396, 397, 442, 835, 914, 919], "ζ = 1/3*": [77, 92, 96, 101, 119, 134, 140, 169, 185, 192, 204, 219, 224, 236, 243, 254, 260, 271, 314, 324, 340, 363, 379, 386, 398, 402, 454, 859, 888, 920], "ζ = 1/2": [77, 83, 103, 109, 127, 133, 151, 170, 175, 187, 193, 205, 228, 236, 242, 257, 264, 276, 305, 336, 341, 363, 374, 384, 396, 404, 465, 851, 887, 922]}, "(0, 0, ζ)": {"ζ = 0": [0, 0, 0, 135, 135, 149, 186, 191, 197, 197, 210, 210, 227, 227, 239, 239, 246, 266, 301, 301, 342, 374, 374, 384, 396, 396, 518, 835, 835, 937], "ζ = 3/4*": [47, 47, 73, 120, 134, 141, 165, 185, 194, 210, 210, 214, 227, 229, 244, 246, 250, 252, 301, 306, 342, 364, 377, 392, 392, 398, 516, 833, 837, 937], "ζ = 3/2": [76, 76, 97, 112, 112, 139, 163, 185, 185, 214, 214, 217, 228, 230, 230, 246, 255, 255, 305, 305, 343, 367, 367, 395, 395, 399, 515, 835, 835, 937]}}, "density_of_states": {"bin_width_cm-1": 50, "percent_of_modes": [1, 9, 11, 13, 18, 8, 10, 14, 3, 3, 0, 0, 0, 0, 0, 0, 2, 4, 4]}, "mean_frequency_cm-1": 308, "mean_frequency_by_element_cm-1": {"Na": 199, "Mo": 290, "O": 447, "F": 283}, "debye_temperature_of_the_mean_frequency_K": 590, "widest_gap_cm-1": 315, "branch_groups": [{"branches": 18, "range_cm-1": [0, 277], "kinetic_energy_percent": {"Na": 48, "F": 23, "O": 19, "Mo": 10}}, {"branches": 3, "range_cm-1": [300, 343], "kinetic_energy_percent": {"F": 69, "O": 13}}, {"branches": 5, "range_cm-1": [360, 406], "kinetic_energy_percent": {"O": 52, "F": 42}}, {"branches": 1, "range_cm-1": [442, 518], "kinetic_energy_percent": {"F": 66, "Mo": 24}}, {"branches": 3, "range_cm-1": [833, 937], "kinetic_energy_percent": {"O": 85, "Mo": 14}}], "zero_point_energy_meV_per_atom": 57.2, "vibrational_free_energy_meV_per_atom": {"50 K": 57, "100 K": 55, "200 K": 44, "298 K": 24, "600 K": -75, "1000 K": -263}, "vibrational_entropy_J_per_K_mol_atoms": {"50 K": 1.6, "100 K": 6.1, "200 K": 15.7, "298 K": 23.2, "600 K": 38.7, "1000 K": 51.0}, "isochoric_heat_capacity_J_per_K_mol_atoms": {"50 K": 3.6, "100 K": 10.0, "200 K": 17.3, "298 K": 20.4, "600 K": 23.4, "1000 K": 24.4}, "isochoric_specific_heat_at_298_K_J_per_g_K": 0.755, "mean_on_site_force_constant_N_per_m": {"Na": 59, "Mo": 886, "O": 270, "F": 104}, "rms_displacement_along_one_axis_at_298_K_Å": {"Na": 0.118, "Mo": 0.085, "O": 0.116, "F": 0.115}, "rms_displacement_along_one_axis_at_0_K_Å": {"Na": 0.065, "Mo": 0.036, "O": 0.064, "F": 0.064}, "rms_displacement_by_axis_at_298_K_Å": {"Na": {"c": 0.127, "perpendicular to c": 0.114}, "Mo": {"c": 0.086, "perpendicular to c": 0.085}, "O": {"c": 0.124, "perpendicular to c": 0.112}, "F": {"c": 0.114, "perpendicular to c": 0.115}}}, "ground_state": {"method": "r²SCAN", "program": "dft", "energy_above_hull_meV_per_atom": 0, "magnetic_order": "none"}, "notes_on_the_results": {"notes": ["For the interpolation, each force constant, apart from the dipoles' part, which is summed by Ewald's method, is shared among its pair's periodic images, with weights that fall as the seventh power of their distance, and the shares are then adjusted to meet Born and Huang's conditions of rotational invariance and zero stress. That leaves the modes at the superlattice's own wavevectors as they were calculated.", "The zone's boundary is listed only where a wave doubles the cell. The softest mode there has 31% of its kinetic energy on Mo, 28% on F, 25% on O and 16% on Na.", "The dispersion's lines are in the reciprocal axes of the conventional cell, and run from Γ up to the wave that doubles the primitive cell. A point with * is interpolated, which is least sure for the lowest branches, and can make a real mode imaginary, or an imaginary one real. At ζ = 0 the longitudinal modes have their shift for that direction."]}, "run_times": {"this_property": ["r²SCAN single point, 93 runs: from 7 s (10 atoms, 4×4×4 k-mesh) to 21 s (20 atoms, 32 k-points) on 4 vCPUs (AMD EPYC), summing to 23 min.", "r²SCAN DFPT permittivity and Born charges with their ground state (10 atoms, 4×4×4 k-mesh, further k-points of its own for the field's response): 8 s on 16 vCPUs (AMD EPYC).", "phonopy, phonon spectrum and thermal properties from given force constants (10 atoms): 5 s on 4 vCPUs (AMD EPYC).", "phonopy, phonon spectrum and thermal properties from given force constants (10 atoms): 38 s on 1 vCPU (Intel Xeon).", "phonopy, phonon density of states from given force constants (10 atoms): 17 s on 1 vCPU (Intel Xeon).", "phonopy, phonon dispersion from given force constants (10 atoms): 1 s on 1 vCPU (Intel Xeon).", "Together these used 95 vCPU-minutes."]}}